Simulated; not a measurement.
{"formula": "Zn3CoAl8O16", "space_group": "P-4m2", "property": "electric field gradients and quadrupole couplings", "method": {"name": "r²SCAN+U (U = 2.3 eV on Co)", "program": "dft", "known_error": "In our tests on 74 crystals, none a known magnet or with a U, 83 quadrupole couplings lay typically 10% from the measured ones, but small ones can be far off, and in four salts with nearly degenerate d orbitals Fe's Mössbauer splittings were mostly 1.6 to 3 times too large."}, "notes": ["The gradients are for atoms at rest. Vzz is the tensor's principal value of largest size. A coupling is the size of eQVzz/h, for the isotope's tabulated quadrupole moment Q (Stone, IAEA, INDC(NDS)-0833, 2021). A site's number counts its element's sites in the structure's order.", "The gradients are those of the magnetic state, whose order, uneven filling of the orbitals or slight distortion can give a site a gradient or an asymmetry that the structure's symmetry forbids. Where it makes a site's atoms differ, the largest is given. An NQR line leaves out the hyperfine field of that order, which would split it.", "The remaining notes are on the crystal's structure and ground state.", "In our tests on oxides, the gap in r²SCAN with a U missed measured ones by 0.5 eV on average, and was about as often too wide as too narrow.", "r²SCAN+U can choose the wrong magnetic order, or give one to a crystal that really has none."], "caution": "Some of these results are doubtful; see the notes after them.", "values": {"sites": {"Zn1": {"Vzz_1e21_V_per_m2": 0.086, "asymmetry": 0.0, "isotope": "67Zn", "quadrupole_coupling_size_MHz": 0.253, "highest_NQR_line_MHz": 0.076}, "Zn2": {"Vzz_1e21_V_per_m2": 0.043, "asymmetry": 0.93, "isotope": "67Zn", "quadrupole_coupling_size_MHz": 0.127, "highest_NQR_line_MHz": 0.034}, "Co": {"Vzz_1e21_V_per_m2": -0.114, "asymmetry": 0.0, "isotope": "59Co", "quadrupole_coupling_size_MHz": 1.16, "highest_NQR_line_MHz": 0.248}, "Al1": {"Vzz_1e21_V_per_m2": -0.92, "asymmetry": 0.06, "Vzz_axis": "at 49° to its shortest bond (to O)", "isotope": "27Al", "quadrupole_coupling_size_MHz": 3.26, "highest_NQR_line_MHz": 0.977}, "Al2": {"Vzz_1e21_V_per_m2": -0.89, "asymmetry": 0.05, "Vzz_axis": "at 48° to its shortest bond (to O)", "isotope": "27Al", "quadrupole_coupling_size_MHz": 3.16, "highest_NQR_line_MHz": 0.949}, "O1": {"Vzz_1e21_V_per_m2": 1.56, "asymmetry": 0.01, "isotope": "17O", "quadrupole_coupling_size_MHz": 0.967, "highest_NQR_line_MHz": 0.29}, "O2": {"Vzz_1e21_V_per_m2": 1.52, "asymmetry": 0.04, "isotope": "17O", "quadrupole_coupling_size_MHz": 0.941, "highest_NQR_line_MHz": 0.282}, "O3": {"Vzz_1e21_V_per_m2": 0.87, "asymmetry": 0.07, "isotope": "17O", "quadrupole_coupling_size_MHz": 0.541, "highest_NQR_line_MHz": 0.162}, "O4": {"Vzz_1e21_V_per_m2": 1.61, "asymmetry": 0.01, "isotope": "17O", "quadrupole_coupling_size_MHz": 0.996, "highest_NQR_line_MHz": 0.299}}}, "structure": {"cell": {"a": 5.718, "c": 8.086}, "sites": [["Zn", "1a", 0, 0, 0], ["Zn", "2g", 0, 0.5, 0.2498], ["Co", "1c", 0.5, 0.5, 0.5], ["Al", "4j", 0.25, 0, 0.3746], ["Al", "4k", 0.2497, 0.5, 0.8753], ["O", "4j", 0.2218, 0, 0.6108], ["O", "4j", 0.2781, 0, 0.1386], ["O", "4k", 0.2206, 0.5, 0.6402], ["O", "4k", 0.2784, 0.5, 0.1109]], "relaxed_in": "r²SCAN+U (U = 2.3 eV on Co)", "starting_structure": "a calculated one from the Alexandria database"}, "ground_state": {"method": "r²SCAN+U", "program": "dft", "energy_above_hull_meV_per_atom": 0, "magnetic_order": "antiferromagnetic"}, "notes_on_the_results": {"notes": ["By Löwdin's projections, Al1's p orbital along the axis of Vzz holds 0.42 electrons, and the two across it 0.43 each on average; Al2's p orbital along the axis of Vzz holds 0.42 electrons, and the two across it 0.43 each on average. These counts move charge from anions to cations, so they compare only between sites with like neighbours, and to about 0.03 electron. In our tests an imbalance of under 0.2 electron followed the gradient poorly.", "Where the asymmetry is near 1, Vzz's sign and axis say little.", "The remaining notes are on the crystal's structure and ground state.", "The electrons with a U may settle in several states, and this is the lowest that a search found in this cell."]}, "run_times": {"this_property": ["r²SCAN+U single point with electric field gradients (56 atoms, 75 k-points, spin-polarised): 34 s on 16 vCPUs (AMD EPYC).", "r²SCAN+U single point (56 atoms, 75 k-points, spin-polarised): 48 s on 16 vCPUs (AMD EPYC).", "Together these used 22 vCPU-minutes."]}}